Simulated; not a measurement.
{"formula": "C22H12S4", "space_group": "C2/c", "property": "band gap", "method": {"name": "HSE06, without phonons or spin–orbit coupling, but for the values that name the coupling", "program": "dft", "known_error": ""}, "notes": ["Coordinates of k are in the reciprocal axes of the conventional cell."], "values": {"band_gap_eV": 2.07, "gap_type": "indirect", "valence_top_at": "Γ", "conduction_bottom_at": "zone-boundary point k = (0.5, 0.5, 0)", "least_direct_gap_eV": 2.18, "least_direct_gap_at": "zone-boundary point k = (0.5, 0.5, 0)", "band_gap_with_spin_orbit_eV": 2.07}, "structure": {"cell": {"a": 37.851, "b": 5.803, "c": 7.743, "beta": 93.39}, "sites": [["C", "8f", 0.0062, 0.1011, 0.0337], ["C", "8f", 0.0425, 0.1614, 0.0663], ["C", "8f", 0.0556, 0.3626, 0.1428], ["C", "8f", 0.0928, 0.3609, 0.1615], ["C", "8f", 0.1082, 0.162, 0.1001], ["C", "8f", 0.1459, 0.1644, 0.1122], ["C", "8f", 0.1582, 0.373, 0.1907], ["C", "8f", 0.1707, 0.0055, 0.057], ["C", "8f", 0.1942, 0.4194, 0.2183], ["C", "8f", 0.2065, 0.0539, 0.0821], ["C", "8f", 0.2182, 0.2584, 0.1631], ["H", "8f", 0.0126, 0.2322, 0.4306], ["H", "8f", 0.0388, 0.5006, 0.1845], ["H", "8f", 0.1619, 0.153, 0.4942], ["H", "8f", 0.203, 0.4216, 0.7808], ["H", "8f", 0.2256, 0.068, 0.5373], ["H", "8f", 0.2463, 0.2936, 0.1812], ["S", "8f", 0.0766, 0.0258, 0.5164], ["S", "8f", 0.124, 0.4445, 0.744]], "relaxed_in": "r²SCAN+rVV10", "starting_structure": "a measured one from the Crystallography Open Database"}, "ground_state": {"method": "r²SCAN+rVV10", "program": "dft", "energy_above_hull_meV_per_atom": 182, "band_gap_eV": 1.59, "magnetic_order": "none"}, "notes_on_the_results": {"notes": ["Spin–orbit coupling doesn't change the gap in r²SCAN on this structure, and so is taken not to change HSE06's."]}, "run_times": {"this_property": ["HSE06 single point with band energies (76 atoms, 15 k-points, bands at 5 k-points): 53 s on 32 vCPUs (Intel Xeon).", "r²SCAN single point, 2 runs (76 atoms): 9 s (15 k-points) and 23 s (49 k-points) on 16 vCPUs (Intel Xeon).", "r²SCAN single point with band energies, 3 runs (76 atoms, 15 k-points): from 12 s (bands at 15 k-points) to 29 s (bands at 44 k-points) on 16 vCPUs (Intel Xeon), summing to 68 s.", "r²SCAN+SOC single point with band energies (76 atoms, 15 k-points, with a search for the band edges over many further k-points): 46 s on 16 vCPUs (Intel Xeon).", "Together these used 67 vCPU-minutes.", "Of these, the runs added for a study of the band edges with spin–orbit coupling (methods run: r²SCAN, r²SCAN+SOC) used 39 vCPU-minutes.", "A calculation may also rest on runs that weren't added for it."]}}